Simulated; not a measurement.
{"material": "amorphous SiO₂/largely crystalline HfO₂ with an oxide layer of 75% Ge and 25% Pa", "family": "dipole layers between amorphous silica and largely crystalline hafnia", "design": {"dopant": "Pa", "codopant": "Ge", "share": 75}, "added_cations_1e14_per_cm2": {"Ge": 5.44, "Pa": 1.81}, "method": "Learned potentials made this structure. NEP89 quenched the two films, and PET-MAD relaxed them, and then, with every mass set to 25 u, melted the middle of the stack at 5000 K, held it at 3200 K for 4.5 ps, cooled it to 1400 K in 9 ps and then to 100 K, and relaxed it. r²SCAN at 500 eV (PAW, Γ point, dipole correction) then relaxed it for up to 12 steps, towards 0.12 eV/Å. Atoms tagged 0 stayed where the potentials put them, and those tagged 2 moved as one body. The undoped stacks' and crystalline oxides' values were calculated beforehand in the DFT code, with the same PAW files. A threshold shift is the vacuum step of a blank, which is the same stack with a layer of HfO₂, less this stack's.", "check_against_measurements": "This method missed its check: for six elements, differences between mean shifts were 0.32 V off, where 0.25 was allowed and predicting no change gives 0.44. That supports a large change's direction, and not its size. The other quantities are unchecked. No measured shift was compared for Ge. No measured shift was compared for Pa.", "limits": "There is no silicon channel, gate metal or fixed charge, and the layer was put at the interface by hand. The potentials have no explicit long-range electrostatics. PET-MAD's energies favour large dipoles more than r²SCAN's do, so it probably exaggerates differences between layers. The slab's free faces can set its gap. The melt's height is fixed by an assumed volume for each oxide, which the added thickness mostly repeats.", "note": "This is one small glass. Its step scatters from glass to glass by 0.6 to 1.2 V, depending on the layer, so only the mean of many is a prediction. A state's shares are as the DFT code divides it among the atoms, and another division would give other shares.", "zero_of_the_shifts": "The blank only adds HfO₂ to HfO₂, which should shift nothing, yet its vacuum step lies 0.26 ± 0.05 V from that of the stack with no layer, for an unknown cause. So the zero of these shifts is unsure by about that much, and those from the blank were mostly more negative than the measured ones. This layer's mean shift is negative from the blank and positive from the stack with no layer, so the calculation doesn't show which way it moves a threshold.", "threshold_shift_of_all_cells_V": {"mean": -0.126, "standard_error": 0.066, "cells": 125, "mean_from_the_stack_with_no_layer": 0.135}, "r2SCAN": {"vacuum_step_hafnia_less_silica_eV": -1.882, "slab_gap_eV": 3.278, "highest_filled_state_shares": {"Si": 0.01, "O": 0.94, "Hf": 0.04, "Ge": 0.01, "Pa": 0.0}, "lowest_empty_state_shares": {"Si": 0.0, "O": 0.12, "Hf": 0.01, "Ge": 0.0, "Pa": 0.86}, "threshold_shift_V": -0.14, "largest_force_left_eV_per_angstrom": 0.418, "dopants": {"Ge": {"effective_coordination_number": 4.19, "oxygen_bond_angstrom": 1.774, "share_of_its_oxygens_on_Si": 0.35, "share_of_its_oxygens_on_Hf": 0.3}, "Pa": {"effective_coordination_number": 5.09, "oxygen_bond_angstrom": 2.134, "share_of_its_oxygens_on_Si": 0.3, "share_of_its_oxygens_on_Hf": 0.3}}, "Si_O_Si_bridges": 43, "oxygens_on_one_Si": 10, "O_O_bonds": 0}, "structure_from_the_learned_potentials": {"cell_angstrom": [10.5, 10.5, 29.0], "elements": "Si O Si O Si O Si Si O O O Si O Si O O O Si O O O O Si O Si O O O O Si O O O O O O Si Si Si Si Si O O O O O Si O O O O O O O O O Si O O O Si Si O O O Si O Si O O Si Si O O Hf Hf O O Hf O Hf O O O O Hf Hf O Hf O Hf O O Hf O O O O O Hf O Hf O O O O Hf O O O O Hf O O Hf O O Hf Hf O O Hf O Hf Hf O Hf O O O Hf O O O Hf O O O O O O Hf Hf O O O O Ge Ge O O Ge O Pa O Ge O O O O O Pa O O Ge O O O Ge", "tags": "0101000011111101111111011001100100101110100001111000001000010100110100101212211221211221122211122111212111112212111122111222121212212212221212221111111111111111111111111", "positions_angstrom": [[3.743, 9.258, 7.1], [6.089, 2.857, 10.567], [0.996, 9.025, 6.259], [4.378, 4.719, 10.077], [5.669, 6.847, 7.267], [3.729, 0.395, 7.314], [1.188, 6.043, 5.94], [9.689, 3.949, 5.708], [9.004, 9.144, 12.258], [1.726, 8.285, 12.859], [0.282, 3.628, 12.072], [8.711, 1.281, 9.173], [3.384, 7.23, 11.004], [3.834, 5.673, 11.284], [6.398, 7.084, 8.692], [6.991, 7.409, 13.372], [8.13, 3.106, 15.178], [5.395, 6.954, 13.558], [0.366, 4.786, 9.784], [8.965, 10.44, 10.032], [3.115, 4.59, 16.367], [2.807, 0.922, 15.675], [3.985, 4.706, 6.061], [10.431, 2.078, 14.237], [7.497, 3.55, 10.93], [5.349, 4.508, 5.135], [6.988, 3.467, 6.969], [8.624, 2.633, 10.126], [5.65, 3.542, 14.513], [10.188, 5.199, 8.374], [9.614, 4.097, 7.336], [1.923, 0.249, 9.488], [8.946, 6.193, 8.658], [3.477, 3.138, 6.299], [2.433, 4.939, 11.623], [4.702, 2.614, 8.381], [7.037, 2.854, 13.999], [8.383, 8.306, 13.517], [4.65, 3.112, 9.913], [4.295, 1.884, 6.997], [0.843, 4.935, 11.329], [2.595, 9.152, 5.951], [4.532, 5.652, 7.311], [8.241, 4.316, 5.003], [0.747, 9.041, 7.87], [4.973, 5.781, 12.457], [0.668, 7.116, 13.362], [8.265, 7.856, 10.323], [1.509, 6.322, 14.491], [8.18, 1.117, 5.965], [0.695, 7.567, 5.592], [9.844, 1.242, 7.974], [0.072, 10.287, 5.771], [0.232, 5.026, 5.122], [0.489, 8.697, 10.287], [2.716, 5.594, 5.536], [6.854, 4.629, 5.817], [5.634, 1.477, 6.184], [7.288, 1.22, 8.375], [7.603, 3.398, 12.56], [9.772, 1.103, 6.323], [9.375, 9.006, 10.678], [5.046, 8.304, 6.764], [3.22, 8.6, 8.494], [7.48, 5.151, 10.472], [7.692, 6.539, 9.575], [6.85, 6.189, 6.327], [1.668, 9.178, 9.15], [0.929, 5.877, 7.551], [10.278, 2.436, 5.524], [3.197, 8.401, 12.154], [7.044, 1.832, 6.879], [7.706, 0.593, 16.452], [3.028, 3.081, 21.984], [5.498, 1.41, 18.613], [1.78, 6.573, 23.571], [5.883, 4.827, 23.995], [5.179, 1.332, 16.548], [2.706, 10.077, 19.839], [0.633, 4.824, 23.997], [1.78, 3.075, 23.571], [10.466, 4.251, 16.378], [8.278, 3.074, 21.985], [2.616, 3.056, 13.83], [9.455, 6.518, 18.354], [9.691, 8.323, 22.467], [7.03, 3.075, 23.571], [4.164, 4.871, 20.301], [2.76, 3.083, 19.823], [0.635, 8.324, 23.991], [4.442, 8.327, 22.466], [5.557, 10.077, 22.181], [9.421, 4.828, 20.294], [5.483, 4.831, 18.76], [10.145, 8.795, 16.508], [0.635, 1.326, 23.994], [8.277, 6.578, 21.984], [6.928, 1.36, 20.106], [1.449, 6.639, 17.946], [5.504, 8.262, 18.779], [3.076, 4.829, 23.943], [8.113, 6.541, 19.866], [0.306, 6.572, 22.181], [6.878, 4.849, 20.203], [1.65, 8.255, 19.987], [8.024, 9.417, 14.669], [7.944, 10.068, 19.945], [9.426, 8.338, 20.242], [0.308, 3.076, 22.18], [3.026, 10.074, 21.983], [9.428, 1.304, 20.37], [9.692, 4.823, 22.468], [1.63, 4.876, 19.879], [1.685, 1.334, 20.214], [0.201, 1.377, 18.759], [6.899, 8.258, 20.224], [8.327, 1.329, 23.942], [1.778, 10.074, 23.568], [0.14, 8.288, 18.475], [4.194, 1.274, 20.224], [4.004, 10.037, 18.151], [9.692, 1.326, 22.467], [5.884, 1.325, 23.996], [7.028, 6.576, 23.57], [8.029, 3.11, 19.902], [3.077, 8.325, 23.941], [2.724, 6.564, 19.797], [3.076, 1.327, 23.936], [4.174, 8.351, 20.282], [8.324, 4.826, 23.939], [4.442, 4.827, 22.468], [6.604, 6.564, 18.352], [8.327, 8.326, 23.943], [8.276, 10.077, 21.985], [0.119, 4.733, 18.376], [5.556, 3.076, 22.182], [3.027, 6.576, 21.984], [5.885, 8.328, 23.994], [9.234, 10.156, 18.399], [0.304, 10.074, 22.181], [4.105, 6.603, 18.234], [4.444, 1.325, 22.465], [7.03, 10.076, 23.572], [5.556, 6.578, 22.18], [0.251, 6.267, 12.023], [1.257, 10.126, 18.404], [6.608, 3.168, 18.347], [3.858, 10.186, 16.329], [6.686, 0.039, 15.145], [6.461, 10.002, 18.49], [1.399, 1.064, 12.16], [9.793, 2.834, 15.67], [2.931, 8.67, 16.128], [3.887, 2.799, 15.486], [4.15, 3.126, 18.338], [9.239, 10.253, 16.556], [3.47, 9.848, 11.488], [6.599, 1.25, 13.886], [1.403, 2.962, 18.306], [9.706, 7.491, 13.989], [10.188, 1.308, 16.628], [2.931, 6.617, 16.072], [4.899, 6.485, 15.026], [3.546, 2.233, 10.729], [2.626, 0.784, 10.98], [5.331, 9.501, 15.534], [9.373, 3.06, 18.455], [4.422, 8.216, 13.19], [1.131, 2.511, 13.094]]}, "structure_after_r2SCAN": {"cell_angstrom": [10.5, 10.5, 29.0], "elements": "Si O Si O Si O Si Si O O O Si O Si O O O Si O O O O Si O Si O O O O Si O O O O O O Si Si Si Si Si O O O O O Si O O O O O O O O O Si O O O Si Si O O O Si O Si O O Si Si O O Hf Hf O O Hf O Hf O O O O Hf Hf O Hf O Hf O O Hf O O O O O Hf O Hf O O O O Hf O O O O Hf O O Hf O O Hf Hf O O Hf O Hf Hf O Hf O O O Hf O O O Hf O O O O O O Hf Hf O O O O Ge Ge O O Ge O Pa O Ge O O O O O Pa O O Ge O O O Ge", "tags": "0101000011111101111111011001100100101110100001111000001000010100110100101212211221211221122211122111212111112212111122111222121212212212221212221111111111111111111111111", "positions_angstrom": [[3.743, 9.258, 7.1], [6.19, 2.801, 10.598], [0.996, 9.025, 6.259], [4.559, 4.675, 10.026], [5.669, 6.847, 7.267], [3.729, 0.395, 7.314], [1.188, 6.043, 5.94], [9.689, 3.949, 5.708], [9.172, 9.163, 12.255], [1.965, 8.15, 12.683], [0.707, 3.38, 11.819], [8.721, 1.268, 9.164], [3.72, 7.216, 10.883], [4.083, 5.662, 11.216], [6.398, 7.084, 8.692], [7.258, 7.48, 13.372], [8.367, 3.144, 15.185], [5.696, 6.941, 13.478], [0.433, 4.773, 9.747], [8.987, 10.422, 10.016], [3.528, 4.46, 16.275], [3.306, 0.692, 15.553], [3.985, 4.706, 6.061], [10.467, 2.104, 14.017], [7.589, 3.55, 10.908], [5.349, 4.508, 5.135], [6.988, 3.467, 6.969], [8.696, 2.637, 10.086], [5.869, 3.334, 14.427], [10.188, 5.199, 8.374], [9.614, 4.097, 7.336], [1.961, 0.202, 9.565], [8.946, 6.193, 8.658], [3.477, 3.138, 6.299], [2.651, 5.0, 11.574], [4.702, 2.614, 8.381], [7.347, 2.789, 13.952], [8.679, 8.319, 13.547], [4.759, 3.06, 9.921], [4.295, 1.884, 6.997], [1.066, 4.827, 11.241], [2.595, 9.152, 5.951], [4.532, 5.652, 7.311], [8.241, 4.316, 5.003], [0.747, 9.041, 7.87], [5.255, 5.78, 12.368], [0.92, 7.003, 13.263], [8.284, 7.851, 10.349], [1.809, 6.224, 14.369], [8.18, 1.117, 5.965], [0.695, 7.567, 5.592], [9.844, 1.242, 7.974], [0.072, 10.287, 5.771], [0.232, 5.026, 5.122], [0.515, 8.633, 10.26], [2.716, 5.594, 5.536], [6.854, 4.629, 5.817], [5.634, 1.477, 6.184], [7.288, 1.22, 8.375], [7.812, 3.429, 12.524], [9.772, 1.103, 6.323], [9.42, 8.994, 10.658], [5.046, 8.304, 6.764], [3.22, 8.6, 8.494], [7.508, 5.146, 10.456], [7.7, 6.547, 9.578], [6.85, 6.189, 6.327], [1.68, 9.156, 9.144], [0.929, 5.877, 7.551], [10.278, 2.436, 5.524], [3.463, 8.334, 12.055], [7.044, 1.832, 6.879], [8.209, 0.616, 16.455], [3.569, 2.903, 21.744], [6.052, 1.232, 18.369], [2.32, 6.395, 23.33], [6.424, 4.649, 23.754], [5.781, 1.204, 16.266], [3.215, 9.908, 19.622], [1.174, 4.646, 23.756], [2.321, 2.897, 23.33], [10.878, 4.108, 16.195], [8.819, 2.896, 21.744], [2.777, 2.937, 13.949], [9.959, 6.361, 18.132], [10.232, 8.145, 22.226], [7.571, 2.898, 23.331], [4.703, 4.664, 20.036], [3.282, 2.892, 19.57], [1.176, 8.146, 23.75], [4.983, 8.149, 22.226], [6.098, 9.899, 21.94], [9.954, 4.641, 20.048], [6.02, 4.675, 18.507], [10.681, 8.662, 16.301], [1.176, 1.148, 23.753], [8.818, 6.4, 21.744], [7.451, 1.185, 19.864], [1.94, 6.445, 17.749], [6.016, 8.078, 18.545], [3.617, 4.651, 23.702], [8.626, 6.378, 19.631], [0.846, 6.394, 21.94], [7.402, 4.691, 19.961], [2.17, 8.083, 19.752], [8.467, 9.403, 14.797], [8.465, 9.888, 19.707], [9.951, 8.174, 20.018], [0.849, 2.898, 21.94], [3.567, 9.897, 21.742], [9.953, 1.125, 20.123], [10.233, 4.645, 22.227], [2.17, 4.688, 19.656], [2.198, 1.172, 19.974], [0.705, 1.191, 18.498], [7.419, 8.074, 19.983], [8.868, 1.151, 23.702], [2.32, 9.896, 23.327], [0.636, 8.144, 18.242], [4.725, 1.106, 19.971], [4.503, 9.838, 17.932], [10.234, 1.148, 22.226], [6.425, 1.147, 23.756], [7.569, 6.398, 23.329], [8.547, 2.936, 19.671], [3.618, 8.148, 23.701], [3.242, 6.394, 19.575], [3.617, 1.149, 23.695], [4.7, 8.169, 20.056], [8.865, 4.649, 23.699], [4.983, 4.649, 22.227], [7.119, 6.386, 18.113], [8.868, 8.148, 23.702], [8.817, 9.899, 21.745], [0.624, 4.577, 18.172], [6.097, 2.898, 21.942], [3.568, 6.398, 21.744], [6.426, 8.15, 23.753], [9.741, 9.945, 18.158], [0.844, 9.896, 21.94], [4.595, 6.454, 18.0], [4.985, 1.148, 22.224], [7.571, 9.898, 23.331], [6.097, 6.4, 21.939], [0.397, 6.068, 12.032], [1.782, 9.962, 18.183], [7.112, 3.008, 18.143], [4.247, 9.867, 16.144], [7.018, 0.144, 15.259], [6.96, 9.818, 18.273], [1.739, 0.856, 12.328], [10.038, 2.718, 15.594], [3.227, 8.473, 15.964], [4.181, 2.638, 15.486], [4.64, 2.884, 18.012], [9.655, 10.066, 16.263], [3.756, 9.785, 11.412], [7.13, 1.152, 13.817], [1.91, 2.786, 18.064], [9.995, 7.45, 13.914], [10.661, 1.132, 16.366], [3.296, 6.439, 15.879], [5.275, 6.386, 14.942], [3.662, 2.186, 10.756], [2.817, 0.686, 10.992], [5.796, 9.342, 15.438], [9.863, 2.876, 18.203], [4.618, 8.144, 13.18], [1.369, 2.382, 13.066]]}, "run_times": ["melt and quench of 2 cells with the learned potential PET-MAD, 64 runs (169 atoms): 3,075 to 6,263 s each on 4 vCPUs (AMD EPYC, Intel Xeon).", "r²SCAN relaxation, 128 runs (169 atoms): 196 to 2,552 s each on 16 vCPUs (AMD EPYC, Intel Xeon).", "HSE06 single point, 4 runs (169 atoms): 433 to 587 s each on 16 vCPUs (AMD EPYC)."]}